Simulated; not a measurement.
{"material": "amorphous SiO₂/largely crystalline HfO₂ with an oxide layer of 50% Mg and 50% Y", "family": "dipole layers between amorphous silica and largely crystalline hafnia", "design": {"dopant": "Mg", "codopant": "Y", "share": 50}, "added_cations_1e14_per_cm2": {"Mg": 3.63, "Y": 3.63}, "method": "Learned potentials made this structure. NEP89 quenched the two films, and PET-MAD relaxed them, and then, with every mass set to 25 u, melted the middle of the stack at 5000 K, held it at 3200 K for 4.5 ps, cooled it to 1400 K in 9 ps and then to 100 K, and relaxed it. r²SCAN at 500 eV (PAW, Γ point, dipole correction) then relaxed it for up to 12 steps, towards 0.12 eV/Å. Atoms tagged 0 stayed where the potentials put them, and those tagged 2 moved as one body. The undoped stacks' and crystalline oxides' values were calculated beforehand in the DFT code, with the same PAW files. A threshold shift is the vacuum step of a blank, which is the same stack with a layer of HfO₂, less this stack's.", "check_against_measurements": "This method missed its check: for six elements, differences between mean shifts were 0.32 V off, where 0.25 was allowed and predicting no change gives 0.44. That supports a large change's direction, and not its size. The other quantities are unchecked. Measured with Y alone, in other stacks: −0.14 V for 0.1 nm of its oxide, and −0.22 V for 0.7 nm (Zheng et al., IEEE Transactions on Electron Devices, 2022).", "limits": "There is no silicon channel, gate metal or fixed charge, and the layer was put at the interface by hand. The potentials have no explicit long-range electrostatics. PET-MAD's energies favour large dipoles more than r²SCAN's do, so it probably exaggerates differences between layers. The slab's free faces can set its gap. The melt's height is fixed by an assumed volume for each oxide, which the added thickness mostly repeats.", "note": "This is one small glass. Its step scatters from glass to glass by 0.6 to 1.2 V, depending on the layer, so only the mean of many is a prediction. A state's shares are as the DFT code divides it among the atoms, and another division would give other shares.", "zero_of_the_shifts": "The blank only adds HfO₂ to HfO₂, which should shift nothing, yet its vacuum step lies 0.26 ± 0.05 V from that of the stack with no layer, for an unknown cause. So the zero of these shifts is unsure by about that much, and those from the blank were mostly more negative than the measured ones.", "threshold_shift_of_all_cells_V": {"mean": -0.422, "standard_error": 0.072, "cells": 128, "mean_from_the_stack_with_no_layer": -0.158}, "r2SCAN": {"vacuum_step_hafnia_less_silica_eV": -0.589, "slab_gap_eV": 4.445, "highest_filled_state_shares": {"Si": 0.0, "O": 0.95, "Hf": 0.04, "Mg": 0.0, "Y": 0.0}, "lowest_empty_state_shares": {"Si": 0.1, "O": 0.56, "Hf": 0.28, "Mg": 0.04, "Y": 0.02}, "threshold_shift_V": -1.244, "largest_force_left_eV_per_angstrom": 0.306, "dopants": {"Mg": {"effective_coordination_number": 4.51, "oxygen_bond_angstrom": 2.054, "share_of_its_oxygens_on_Si": 0.44, "share_of_its_oxygens_on_Hf": 0.72}, "Y": {"effective_coordination_number": 5.72, "oxygen_bond_angstrom": 2.27, "share_of_its_oxygens_on_Si": 0.3, "share_of_its_oxygens_on_Hf": 0.75}}, "Si_O_Si_bridges": 42, "oxygens_on_one_Si": 12, "O_O_bonds": 0}, "structure_from_the_learned_potentials": {"cell_angstrom": [10.5, 10.5, 29.0], "elements": "Si O O O O Si O Si O O O O O O O O Si O O O O Si Si O Si Si Si Si O O O O O O O O O Si O O O Si Si O O O Si O Si Si Si Si O O Si O O O O O O O Si Si O O Si Si O Si O O Hf O O O Hf O O Hf O Hf Hf Hf O O O Hf Hf Hf O O O O O O O O O O O Hf O Hf Hf O O O Hf Hf O Hf O Hf O O O O O Hf Hf O O O O O Hf O O O O Hf Hf O Hf O O O O O O O Hf Hf O Mg O O Y O Y Mg Y O O O O O Mg Y O Mg", "tags": "111110011001101000000000011101110111111111001001100110110110101100000001212111111121211212121212122122221121111111212222212221112212211122221222111111111111111111", "positions_angstrom": [[1.364, 7.131, 15.775], [8.092, 4.881, 14.973], [6.389, 0.537, 13.304], [1.686, 8.104, 14.452], [4.049, 10.472, 10.6], [8.188, 0.898, 6.988], [1.486, 5.811, 5.339], [2.614, 0.191, 11.297], [1.816, 4.264, 12.133], [5.612, 6.841, 7.336], [10.018, 4.666, 8.598], [8.614, 3.778, 10.59], [1.183, 4.499, 17.717], [2.063, 1.444, 7.959], [8.689, 8.971, 10.638], [3.98, 1.221, 6.01], [5.26, 0.381, 6.581], [0.76, 6.857, 7.654], [5.217, 0.581, 8.182], [10.128, 4.132, 6.092], [8.543, 2.496, 7.315], [6.962, 6.324, 8.134], [1.515, 7.2, 6.248], [6.756, 0.891, 6.176], [4.861, 9.972, 9.29], [0.943, 9.116, 13.378], [9.333, 2.295, 10.763], [6.993, 1.77, 12.507], [9.312, 0.175, 6.014], [2.793, 6.732, 11.899], [8.908, 6.387, 11.183], [5.754, 2.788, 12.107], [3.102, 7.544, 6.462], [1.351, 7.828, 17.261], [4.176, 4.673, 11.124], [2.228, 9.73, 12.557], [6.256, 9.429, 9.905], [7.987, 3.284, 14.94], [1.537, 10.368, 10.145], [10.224, 1.633, 9.51], [6.844, 5.538, 9.563], [5.334, 4.348, 12.232], [1.259, 4.335, 6.052], [4.125, 8.691, 8.597], [1.764, 5.54, 9.854], [7.865, 5.227, 7.269], [2.407, 1.551, 6.329], [7.929, 7.913, 13.101], [1.433, 2.741, 12.461], [0.943, 5.465, 8.475], [9.067, 4.085, 7.347], [7.741, 9.156, 9.326], [7.972, 2.659, 13.464], [0.387, 9.993, 7.878], [8.965, 7.899, 11.854], [6.354, 8.121, 18.031], [1.448, 0.438, 5.633], [8.034, 1.408, 11.256], [6.772, 5.189, 12.072], [7.754, 7.709, 8.567], [10.427, 2.406, 11.96], [8.077, 10.421, 8.333], [7.854, 5.204, 10.808], [2.643, 5.319, 11.197], [0.643, 8.482, 5.696], [5.111, 9.277, 6.257], [0.287, 9.986, 6.255], [4.492, 8.036, 7.14], [2.027, 2.975, 5.595], [0.948, 0.635, 8.879], [1.867, 4.512, 7.556], [4.897, 4.934, 13.716], [8.553, 9.719, 22.122], [6.081, 6.203, 19.73], [4.672, 9.712, 23.609], [3.608, 0.909, 18.078], [10.264, 0.927, 19.495], [1.23, 1.412, 16.991], [6.293, 1.027, 17.943], [2.479, 6.198, 18.226], [6.342, 4.281, 17.952], [5.02, 8.001, 19.63], [0.718, 0.957, 23.22], [2.545, 2.73, 17.972], [7.438, 0.97, 21.839], [8.922, 6.192, 19.939], [8.912, 8.148, 17.945], [5.97, 0.965, 23.233], [5.247, 8.212, 16.295], [3.31, 6.203, 22.128], [6.115, 6.34, 16.106], [1.863, 9.705, 23.647], [3.862, 7.775, 17.974], [4.672, 6.206, 23.61], [3.54, 6.191, 20.007], [1.865, 6.202, 23.647], [0.855, 9.76, 19.144], [7.118, 6.218, 23.661], [1.868, 2.704, 23.646], [0.894, 6.33, 19.497], [4.722, 4.462, 21.645], [0.72, 7.956, 23.224], [4.718, 0.96, 21.647], [0.72, 4.455, 23.223], [0.39, 1.448, 15.277], [9.439, 2.792, 15.592], [4.675, 2.714, 23.602], [3.768, 4.593, 17.978], [7.558, 2.678, 18.371], [10.194, 8.038, 19.449], [8.88, 0.973, 17.999], [4.922, 0.916, 19.594], [6.161, 2.672, 19.859], [10.295, 4.475, 19.459], [9.965, 0.969, 21.636], [3.587, 2.768, 19.89], [9.97, 7.964, 21.64], [4.723, 7.955, 21.65], [9.923, 9.719, 23.594], [5.969, 4.465, 23.235], [8.556, 6.218, 22.128], [3.655, 9.646, 20.004], [7.44, 7.967, 21.843], [7.118, 2.716, 23.655], [7.115, 9.716, 23.652], [8.869, 9.731, 19.988], [5.044, 4.455, 19.599], [6.207, 9.782, 19.781], [2.192, 0.955, 21.831], [9.924, 6.213, 23.601], [8.854, 2.759, 19.972], [8.554, 2.719, 22.124], [3.308, 9.706, 22.13], [3.717, 2.708, 16.21], [7.583, 9.772, 18.238], [5.427, 7.938, 14.201], [9.967, 4.467, 21.639], [2.196, 7.954, 21.838], [7.44, 4.472, 21.844], [2.192, 4.454, 21.833], [0.886, 2.611, 19.428], [9.926, 2.715, 23.596], [5.971, 7.962, 23.237], [3.308, 2.707, 22.125], [2.844, 6.318, 15.837], [10.052, 4.64, 16.261], [10.45, 8.298, 12.412], [0.112, 6.241, 15.471], [5.017, 0.947, 16.097], [6.728, 2.729, 15.828], [3.612, 6.919, 13.777], [2.606, 9.586, 17.94], [5.067, 4.402, 16.067], [3.832, 9.63, 16.106], [6.676, 9.657, 16.021], [1.478, 2.489, 14.058], [8.973, 4.353, 17.913], [0.198, 10.24, 14.273], [6.836, 9.32, 13.944], [7.55, 6.223, 18.073], [2.498, 1.739, 11.749], [6.988, 6.325, 14.105]]}, "structure_after_r2SCAN": {"cell_angstrom": [10.5, 10.5, 29.0], "elements": "Si O O O O Si O Si O O O O O O O O Si O O O O Si Si O Si Si Si Si O O O O O O O O O Si O O O Si Si O O O Si O Si Si Si Si O O Si O O O O O O O Si Si O O Si Si O Si O O Hf O O O Hf O O Hf O Hf Hf Hf O O O Hf Hf Hf O O O O O O O O O O O Hf O Hf Hf O O O Hf Hf O Hf O Hf O O O O O Hf Hf O O O O O Hf O O O O Hf Hf O Hf O O O O O O O Hf Hf O Mg O O Y O Y Mg Y O O O O O Mg Y O Mg", "tags": "111110011001101000000000011101110111111111001001100110110110101100000001212111111121211212121212122122221121111111212222212221112212211122221222111111111111111111", "positions_angstrom": [[1.539, 6.915, 15.568], [8.349, 4.743, 14.496], [6.425, 0.495, 13.029], [1.71, 7.993, 14.323], [4.059, 10.554, 10.574], [8.188, 0.898, 6.988], [1.486, 5.811, 5.339], [2.656, 0.212, 11.358], [1.906, 4.191, 12.193], [5.612, 6.841, 7.336], [10.018, 4.666, 8.598], [8.619, 3.718, 10.46], [1.77, 4.296, 17.257], [2.063, 1.444, 7.959], [8.785, 8.956, 10.54], [3.98, 1.221, 6.01], [5.26, 0.381, 6.581], [0.76, 6.857, 7.654], [5.217, 0.581, 8.182], [10.128, 4.132, 6.092], [8.543, 2.496, 7.315], [6.962, 6.324, 8.134], [1.515, 7.2, 6.248], [6.756, 0.891, 6.176], [4.861, 9.972, 9.29], [1.056, 9.0, 13.218], [9.365, 2.257, 10.623], [7.072, 1.71, 12.223], [9.312, 0.175, 6.014], [2.912, 6.652, 11.767], [9.035, 6.312, 10.956], [5.87, 2.779, 11.86], [3.102, 7.544, 6.462], [1.685, 7.58, 17.055], [4.183, 4.55, 10.883], [2.423, 9.548, 12.483], [6.261, 9.415, 9.908], [8.078, 3.183, 14.509], [1.534, 10.497, 10.218], [10.224, 1.647, 9.349], [6.831, 5.51, 9.521], [5.365, 4.318, 11.993], [1.259, 4.335, 6.052], [4.125, 8.691, 8.597], [1.704, 5.457, 9.878], [7.865, 5.227, 7.269], [2.407, 1.551, 6.329], [8.248, 7.813, 12.922], [1.35, 2.726, 12.593], [0.943, 5.465, 8.475], [9.067, 4.085, 7.347], [7.748, 9.161, 9.307], [8.234, 2.484, 13.069], [0.387, 9.993, 7.878], [9.189, 7.808, 11.633], [6.97, 7.955, 17.468], [1.448, 0.438, 5.633], [8.06, 1.306, 10.948], [6.836, 5.166, 11.936], [7.754, 7.709, 8.567], [10.512, 2.379, 11.757], [8.077, 10.421, 8.333], [7.922, 5.155, 10.685], [2.676, 5.211, 11.157], [0.643, 8.482, 5.696], [5.111, 9.277, 6.257], [0.287, 9.986, 6.255], [4.492, 8.036, 7.14], [2.027, 2.975, 5.595], [0.948, 0.635, 8.879], [1.867, 4.512, 7.556], [4.836, 4.946, 13.394], [9.273, 9.541, 21.557], [6.785, 6.003, 19.078], [5.392, 9.534, 23.043], [4.235, 0.75, 17.533], [10.97, 0.749, 18.911], [1.582, 1.24, 16.766], [6.961, 0.896, 17.346], [3.065, 6.014, 17.8], [6.956, 4.047, 17.299], [5.682, 7.791, 19.076], [1.438, 0.779, 22.654], [3.101, 2.553, 17.555], [8.158, 0.792, 21.274], [9.585, 6.05, 19.329], [9.504, 7.994, 17.367], [6.69, 0.787, 22.668], [5.756, 8.112, 15.821], [4.03, 6.025, 21.563], [6.434, 6.204, 15.626], [2.583, 9.527, 23.082], [4.404, 7.62, 17.464], [5.392, 6.028, 23.045], [4.273, 6.044, 19.471], [2.585, 6.024, 23.082], [1.547, 9.582, 18.716], [7.838, 6.04, 23.096], [2.587, 2.526, 23.081], [1.576, 6.087, 19.145], [5.442, 4.284, 21.08], [1.44, 7.778, 22.659], [5.438, 0.782, 21.082], [1.439, 4.277, 22.658], [0.218, 1.105, 15.408], [9.189, 2.489, 15.531], [5.395, 2.536, 23.037], [4.318, 4.397, 17.53], [8.215, 2.528, 17.786], [10.836, 7.831, 18.856], [9.618, 0.649, 17.236], [5.617, 0.772, 19.025], [6.854, 2.521, 19.306], [10.931, 4.308, 18.943], [10.685, 0.791, 21.07], [4.289, 2.565, 19.358], [10.69, 7.786, 21.075], [5.442, 7.777, 21.085], [10.642, 9.541, 23.028], [6.689, 4.287, 22.67], [9.276, 6.04, 21.563], [4.347, 9.476, 19.433], [8.16, 7.789, 21.277], [7.838, 2.538, 23.09], [7.835, 9.538, 23.087], [9.538, 9.596, 19.387], [5.749, 4.272, 19.028], [6.869, 9.615, 19.235], [2.912, 0.777, 21.266], [10.644, 6.035, 23.036], [9.521, 2.47, 19.359], [9.274, 2.541, 21.559], [4.028, 9.528, 21.564], [3.961, 2.541, 15.691], [8.191, 9.577, 17.698], [5.763, 7.829, 13.736], [10.687, 4.289, 21.074], [2.916, 7.776, 21.273], [8.16, 4.294, 21.279], [2.912, 4.276, 21.268], [1.564, 2.468, 19.063], [10.646, 2.537, 23.03], [6.691, 7.784, 22.672], [4.028, 2.529, 21.56], [3.034, 6.161, 15.478], [10.707, 4.194, 15.696], [10.69, 8.198, 12.124], [0.26, 6.039, 15.351], [5.378, 0.84, 15.5], [6.606, 2.687, 14.988], [3.76, 7.15, 13.547], [3.264, 9.436, 17.578], [5.254, 4.309, 15.528], [4.233, 9.408, 15.547], [7.127, 9.549, 15.479], [0.994, 2.637, 14.199], [9.614, 4.166, 17.411], [0.276, 10.16, 14.041], [7.097, 9.268, 13.472], [8.2, 6.018, 17.348], [2.486, 1.625, 12.13], [7.242, 6.245, 13.735]]}, "run_times": ["melt and quench of 2 cells with the learned potential PET-MAD, 64 runs (162 atoms): 3,751 to 5,517 s each on 4 vCPUs (AMD EPYC).", "r²SCAN relaxation, 128 runs (162 atoms): 134 to 1,151 s each on 16 vCPUs (AMD EPYC, Intel Xeon).", "HSE06 single point, 4 runs (162 atoms): 426 to 586 s each on 16 vCPUs (AMD EPYC)."]}